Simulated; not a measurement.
{"formula": "V2GeC", "space_group": "P6_3/mmc", "property": "the optical frequencies, with the atoms that move in each", "method": {"name": "lattice dynamics at Γ, starting from the crystal as relaxed in r²SCAN+D4", "program": "our DFT code", "run_in": "r²SCAN+D4", "as_run": ["Our DFT code calculated the vibrations at Γ from displacements in r²SCAN+D4, for the relaxed crystal."], "in_general": "The harmonic frequencies at the zone centre of the primitive cell are calculated in the ground state's own method and magnetic order, for a metal or an insulator. They leave out the longitudinal shift, anharmonicity and the rest of the zone, so they can't show that a crystal is stable. Against 15 or more crystals' measurements, r²SCAN's and HSE06's highest frequency was typically 2 or 3% off, more if soft. Our DFT code gives the force constants, or VASP the forces on displaced atoms, from which our own scripts take them. The scripts impose the crystal's symmetry and the acoustic sum rule, and find the modes."}, "notes": ["Our DFT code calculated the vibrations at Γ from displacements in r²SCAN+D4, for the relaxed crystal."], "structure": {"cell": {"a": 2.992, "c": 12.004}, "sites": [["V", "4f", "1/3", "2/3", 0.589], ["Ge", "2c", "1/3", "2/3", 0.25], ["C", "2a", 0, 0, 0]], "relaxed_in": "r²SCAN+D4", "starting_structure": "a calculated one from the Materials Project"}, "values": {"lowest_optical_vibration_at_Γ_in_cm⁻¹": 122, "highest_vibration_at_Γ_without_the_longitudinal_shift_in_cm⁻¹": 671}, "notes_on_the_results": {"notes": ["Optical vibrations at Γ in cm⁻¹, each with the element that has the largest share of its kinetic energy: 122 (×2, 96% Ge), 126 (×2, 90% V), 166 (×2, 61% Ge), 167 (91% V), 201 (88% Ge), 260 (×2, 96% V), 260 (×2, 100% V), 294 (61% Ge), 320 (100% V), 352 (88% V), 641 (91% C), 642 (90% C), 667 (×2, 90% C), 671 (×2, 90% C).", "Each element's frequency in cm⁻¹, if one of its atoms moved in every primitive cell, all in step, with the other atoms held, as a root mean square over sites and directions: V 264, Ge 169 and C 629. That leaves out the forces between an atom and its own copies, the nearest 3.0 Å away, so an atom that moved alone could be far faster. The root mean square of all the frequencies at Γ, with the three acoustic ones as zero, is 375 cm⁻¹."]}, "run_times": {"this_calculation": ["Our DFT code, r²SCAN+D4 finite-difference Γ-point phonons with their ground state (8 atoms, 1,156 k-points): 48 s on 16 vCPUs (AMD EPYC)."]}}